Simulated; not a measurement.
{"formula": "SrCaTe4", "space_group": "P4/nbm", "property": "relaxed structure and formation energy", "method": {"name": "r²SCAN+rVV10", "program": "dft"}, "notes": ["A learned potential took the relaxation's first steps, and DFT finished it. No distortion of lower symmetry was looked for, except any that an order of spins or orbitals brings, so the crystal may be unstable against one.", "The values with spin–orbit coupling rest on a further run, with no atom moved. All the others leave it out.", "The hull is built from a list of measured and predicted phases of these elements, in the same method. Most of those were relaxed by a learned potential and then loosely by DFT, which in a few left the potential's cell as it was.", "The formation energy is relative to fcc Sr (ferromagnetic in r²SCAN+rVV10, unlike the real metal; the moments lower that metal by about 8 meV per Sr atom), fcc Ca and trigonal Te.", "Our list of phases has no other structure of this formula, so none was compared."], "caution": "Some of these results are doubtful; see the notes after them.", "structure": {"origin_choice": 2, "cell": {"a": 6.93, "c": 8.159}, "sites": [["Sr", "2a", 0.25, 0.25, 0], ["Ca", "2b", 0.25, 0.25, 0.5], ["Te", "8m", 0.1076, 0.8924, 0.2614]], "relaxed_in": "r²SCAN+rVV10", "before_relaxation": {"source": "a calculated one from the Alexandria database", "space_group": "P4/nbm", "origin_choice": 2, "cell": {"a": 6.959, "c": 8.314}, "sites": [["Sr", "2a", 0.25, 0.25, 0], ["Ca", "2b", 0.25, 0.25, 0.5], ["Te", "8m", 0.1063, 0.8937, 0.2617]]}}, "values": {"formation_energy_eV_per_atom": -1.292, "energy_above_hull_meV_per_atom": 30, "cohesive_energy_eV_per_atom": 3.65, "band_gap_eV": 0.4, "gap_is_direct": false, "least_direct_gap_eV": 1.38, "density_g_per_cm3": 5.41, "volume_Å3_per_atom": 32.65, "magnetic_order": "none", "formation_energy_with_spin_orbit_eV_per_atom": -1.284, "band_gap_with_spin_orbit_eV": 0.35, "least_direct_gap_with_spin_orbit_eV": 1.32, "dimensions_of_bonding": 3, "is_polar": false, "nearest_neighbours_Å": {"Te–Te": 2.79, "Ca–Te": 3.3, "Sr–Te": 3.41}, "neighbours": {"Sr": "8 Te at 3.41 Å [distorted SrTe₈ square antiprism]", "Ca": "8 Te at 3.30 Å [CaTe₈ square antiprism]", "Te": "1 Te at 2.79 Å, 2 Ca at 3.30 Å and 2 Sr at 3.41 Å"}, "lowest_mixture_of_other_formulas": [{"formula": "CaTe", "space_group": "Fm-3m", "share_of_atoms": 0.333, "formation_energy_eV_per_atom": -1.927, "structure_is_from": "the Materials Project"}, {"formula": "SrTe", "space_group": "Fm-3m", "share_of_atoms": 0.333, "formation_energy_eV_per_atom": -2.04, "structure_is_from": "the Materials Project"}, {"formula": "Te", "share_of_atoms": 0.333}], "energy_above_that_mixture_meV_per_atom": 30}, "notes_on_the_results": {"notes": ["With a gap as narrow as this crystal's, r²SCAN+rVV10 can put the wrong valley lowest, as it does in Ge.", "Through its 8 Te, Sr shares faces with 2 Ca, edges with 4 Sr, and corners with 8 Ca. Through its 8 Te, Ca shares faces with 2 Sr, edges with 4 Ca, and corners with 8 Sr.", "No moments survive from a start with parallel spins.", "The band gap is indirect, from Γ to a point near k = (0.28, 0.28, 0.04). The least direct gap lies at Γ. Here k is in the reciprocal axes of the conventional cell.", "In r²SCAN+rVV10, a gap as narrow as this crystal's is often half the real one, or less."], "on_the_method": {"known_error": "On compounds with a large volume per atom in our tests, it missed measured formation enthalpies by 0.06 eV per atom and volumes by 1.7% on average. Its competing phases and elements may have used any of our builds. Put on one zero, their energies agreed within 0.13 meV per atom in nine of ten, but about one magnetic run in fifty ended in another state."}}, "run_times": {"relaxation_and_ground_state": ["The learned potential PET-MAD, first guess at the structure, which DFT may not use (12 atoms): 12 s on 4 vCPUs (Intel Xeon).", "r²SCAN+rVV10 single point, 3 runs (12 atoms): from 11 s (96 k-points) to 19 s (36 k-points, spin-polarised) on 4 vCPUs (AMD EPYC), summing to 41 s.", "r²SCAN+rVV10 relaxation (12 atoms, 54 k-points, 6 steps): 5 s on 16 vCPUs (AMD EPYC).", "r²SCAN+rVV10 single point with band energies, 2 runs (12 atoms, 64 k-points): 9 s (bands at 43 k-points) and 9 s (bands at 27 k-points) on 16 vCPUs (AMD EPYC).", "r²SCAN+rVV10 single point with band energies (12 atoms, 64 k-points, bands at 11 k-points): 19 s on 4 vCPUs (AMD EPYC).", "r²SCAN+rVV10+SOC single point with band energies (12 atoms, 36 k-points, bands at 11 k-points): 15 s on 16 vCPUs (AMD EPYC).", "Together these used 15 vCPU-minutes."]}}